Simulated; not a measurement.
{"formula": "C14H13CuN3OS", "space_group": "P-1", "property": "band gap", "method": {"name": "HSE06, without phonons or spin–orbit coupling", "program": "dft", "known_error": "In our tests on nine magnetic oxides of copper, HSE06's gap was always wider than the measured one, by 1.4 eV on average."}, "notes": ["The least direct gap is taken within one spin.", "HSE06's band edges were sought on its k-mesh, at points where the ground state's bands lie at or near their edges, and where its own levels pointed to a narrower gap. So a place that symmetry doesn't fix is usually taken from those bands, and is only rough.", "Excitations within a partly filled d shell can absorb light far below this gap.", "Coordinates of k are in the reciprocal axes of the conventional cell.", "The remaining notes are on the crystal's structure and ground state.", "r²SCAN binds monovalent Cu in oxides too weakly against divalent Cu and the metal, by about 0.1 eV for each Cu atom in our test against measurement. So it makes Cu₂O unstable against CuO and Cu, though the real one is stable.", "r²SCAN+rVV10 can choose the wrong magnetic order, or give one to a crystal that really has none."], "caution": "The crystal's structure or ground state is in some doubt; see the notes after the results.", "structure": {"cell": {"a": 7.666, "b": 8.191, "c": 10.42, "alpha": 92.48, "beta": 97.89, "gamma": 90.14}, "sites": [["N", "2i", 0.1127, 0.1746, 0.0093], ["N", "2i", 0.2205, 0.972, 0.2807], ["N", "2i", 0.2609, 0.8212, 0.0551], ["H", "2i", 0.0092, 0.529, 0.8288], ["H", "2i", 0.251, 0.5065, 0.3382], ["H", "2i", 0.2634, 0.6965, 0.0561], ["H", "2i", 0.2469, 0.854, 0.9606], ["H", "2i", 0.2881, 0.3901, 0.7948], ["H", "2i", 0.3067, 0.2191, 0.6021], ["H", "2i", 0.3123, 0.0893, 0.4518], ["H", "2i", 0.3873, 0.8012, 0.7385], ["H", "2i", 0.3941, 0.6266, 0.5415], ["H", "2i", 0.3879, 0.7728, 0.3067], ["H", "2i", 0.4365, 1.0167, 0.1012], ["H", "2i", 0.4964, 0.9663, 0.3346], ["H", "2i", 0.4608, 0.1762, 0.8825], ["Cu", "2i", 0.0527, 0.9177, 0.1324], ["C", "2i", 0.0155, 0.4516, 0.7425], ["C", "2i", 0.0354, 0.25, 0.5159], ["C", "2i", 0.0386, 0.1475, 0.3997], ["C", "2i", 0.1169, 0.8731, 0.6913], ["C", "2i", 0.1232, 0.6693, 0.4629], ["C", "2i", 0.1292, 0.5687, 0.3506], ["C", "2i", 0.1725, 0.3732, 0.7225], ["C", "2i", 0.1822, 0.2762, 0.6124], ["C", "2i", 0.1975, 0.0681, 0.3787], ["C", "2i", 0.2233, 0.271, 0.0504], ["C", "2i", 0.2724, 0.7894, 0.6654], ["C", "2i", 0.2747, 0.6916, 0.5568], ["C", "2i", 0.3913, 0.8979, 0.2732], ["C", "2i", 0.4209, 0.8925, 0.132], ["O", "2i", 0.1306, 0.9618, 0.7985], ["S", "2i", 0.38, 0.3969, 0.1064]], "relaxed_in": "r²SCAN+rVV10", "starting_structure": "a measured one from the Crystallography Open Database"}, "values": {"band_gap_eV": 2.94, "gap_type": "indirect, but nearly direct", "valence_top_at": "zone-boundary point k = (0, 0, 0.5)", "conduction_bottom_at": "zone-boundary point k = (0.5, 0, 0)", "least_direct_gap_eV": 2.96, "least_direct_gap_at": "near k = (0.22, 0.07, −0.51)", "sizes_of_the_largest_moments_within_atomic_spheres_μB": {"Cu": 0.7}}, "ground_state": {"method": "r²SCAN+rVV10", "program": "dft", "energy_above_hull_meV_per_atom": 199, "band_gap_eV": 1.52, "magnetic_order": "ferromagnetic", "kind_of_order_is_decided_in_this_method": false}, "notes_on_the_results": {"notes": ["Both edges belong to the minority spin.", "The remaining notes are on the crystal's structure and ground state.", "The magnetic order is undecided, since the lowest states are too close to rank with confidence.", "The gap depends on the order: in r²SCAN+rVV10 and on the same k-points, another state, with opposed spins and no net moment, has a gap that is 0.07 eV wider."]}, "run_times": {"this_property": ["HSE06 single point with band energies (66 atoms, 12 k-points, bands at 9 k-points, spin-polarised): 1.8 min on 32 vCPUs (Intel Xeon)."]}}